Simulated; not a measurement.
{"formula": "Zr2Co4P3", "space_group": "P-62m", "property": "vacancy", "of": {"defect": "Co vacancy", "charge": 0}, "method": {"name": "r²SCAN supercell, relaxed in a fixed cell", "program": "dft", "known_error": "In 25 pure metals the vacancy's energy was 0.3 eV from the measured one on average and up to 1.1 eV off; no alloy or metallic compound was checked, and of magnetic compounds only two oxides, whose O vacancies were 0.3 and 0.9 eV too high."}, "notes": ["An element's sites are numbered in the order in which the structure lists them.", "The remaining notes are on the crystal's structure and ground state.", "r²SCAN can give a metal moments that are too large, or that the real one lacks, and can choose the wrong order."], "caution": "The crystal's structure or ground state is in some doubt; see the notes after the results.", "values": {"formation_energy_with_its_atom_put_in_its_element_eV": null, "element_as": null, "change_of_net_moment_muB": null}, "structure": {"cell": {"a": 12.015, "c": 3.653}, "sites": [["Zr", "2c", "1/3", "2/3", 0], ["Zr", "3f", 0.4423, 0, 0], ["Zr", "3g", 0.8242, 0, 0.5], ["Co", "1a", 0, 0, 0], ["Co", "3g", 0.2772, 0, 0.5], ["Co", "6j", 0.1805, 0.373, 0], ["Co", "6k", 0.1261, 0.6439, 0.5], ["P", "3f", 0.1759, 0, 0], ["P", "3f", 0.6541, 0, 0], ["P", "6k", 0.1743, 0.4807, 0.5]], "relaxed_in": "r²SCAN", "starting_structure": "a calculated one from the Materials Project"}, "ground_state": {"method": "r²SCAN", "program": "dft", "energy_above_hull_meV_per_atom": 0, "magnetic_order": "ferromagnetic", "kind_of_order_is_decided_in_this_method": false}, "notes_on_the_results": {"notes": ["Its energy isn't settled. It changes the moments of atoms over 5.1 Å away by up to 0.6 μB, so the supercell has left the crystal's magnetic state. In a supercell of 108 atoms that repeats every 11.0 Å, the calculation gave 0.92 eV for the vacancy on Co2, against ferromagnetic fcc Co (space group Fm-3m, lower in r²SCAN than its usual form). The vacancy is set against the supercell relaxed without it, which lies 0.07 eV under the undistorted crystal. The cell's net moment changed by −1.23 μB. A lone vacancy's energy in this crystal may be very different, so nothing here counts as a value. A learned potential (PET-OMat) gave DFT its first guess.", "The remaining notes are on the crystal's structure and ground state.", "The magnetic order is undecided, since the lowest states are too close to rank with confidence."]}, "run_times": {"this_property": ["The learned potential PET-OMat, relaxations of a supercell with a vacancy (107 atoms, 4 defect positions): 81 s on 16 vCPUs (AMD EPYC).", "r²SCAN relaxation in a fixed cell, 5 runs (3×3×3 k-mesh, spin-polarised): from 3.6 min (107 atoms, 5 steps) to 17 min (107 atoms, 11 steps) on 16 vCPUs (AMD EPYC), summing to 47 min.", "r²SCAN single point, 8 runs (spin-polarised): from 43 s (36 atoms, 81 k-points) to 15 min (108 atoms, 150 k-points) on 16 vCPUs (AMD EPYC), summing to 47 min.", "Together these used 26 vCPU-hours.", "Its runs, timed or not, include those on the perfect crystal, but not any shared ones behind its element's energy."]}}